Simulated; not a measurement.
{"series": "The ions of Zr(NHMe)₄₋ₙ(NMe2)ₙ, in the gas", "what_changes": "the number of NHMe ligands that NMe2 replaces, n", "about": "These values are gathered from the members' own records, and the series may have further members that aren't given here. A pair of members is compared in the methods that have both. The methods disagree on it if two put it in opposite orders, each by more than any stated margin, and it's otherwise too close to tell if one is within that margin. Signs are counted likewise. A percentage is null where the mean size is within the margin. Agreement between methods doesn't show that they're right.", "quantities": [{"quantity": "the vertical ionisation energy, in eV", "methods_and_checks": ["Single points in PySCF, in a triple-zeta basis with diffuse functions (quadruple zeta for CCSD(T)), on ωB97X-D3(BJ) structures, with a shared spin–orbit shift and, unless the value is vertical, zero-point energy. A member may never have been made. The check that follows covers only the members that are marked as within it. On 24 measured vertical ionisation energies of transition metals' compounds (d⁰ and d¹⁰ halides and oxides, metallocenes and two carbonyls), ωB97M-V is off by a mean of 0.22 eV (2.3%), which passes the limit of 5% that was set beforehand, as do its trends."], "members": [{"member": "Zr(NHMe)4", "ωB97M-V": 8.04, "PBE0-D3(BJ)": 7.56, "r²SCAN-D4": 7.21, "B2GP-PLYP-D3(BJ)": 8.0}, {"member": "Zr(NHMe)(NMe2)3", "ωB97M-V": 7.46, "PBE0-D3(BJ)": 7.03, "r²SCAN-D4": 6.75, "B2GP-PLYP-D3(BJ)": 7.4}, {"member": "Zr(NMe2)4", "ωB97M-V": 7.52, "PBE0-D3(BJ)": 7.03, "r²SCAN-D4": 6.68, "B2GP-PLYP-D3(BJ)": 7.3}], "agreement": {"margin": 0.05, "all methods": {"on_each_member's_sign": {"agree": 3, "disagree": 0}, "on_each_pair's_order": {"agree": 2, "disagree": 1}}, "PBE0-D3(BJ) against ωB97M-V": {"on_each_member's_sign": {"agree": 3, "disagree": 0}, "on_each_pair's_order": {"agree": 2, "disagree": 0, "too_close_to_tell": 1}, "mean_difference": -0.467, "mean_absolute_difference_as_percent_of_the_mean_size": 6.1, "mean_absolute_difference_in_changes_between_members_as_percent_of_their_mean_size": 10.3}, "r²SCAN-D4 against ωB97M-V": {"on_each_member's_sign": {"agree": 3, "disagree": 0}, "on_each_pair's_order": {"agree": 2, "disagree": 1}, "mean_difference": -0.793, "mean_absolute_difference_as_percent_of_the_mean_size": 10.3, "mean_absolute_difference_in_changes_between_members_as_percent_of_their_mean_size": 22.4}, "B2GP-PLYP-D3(BJ) against ωB97M-V": {"on_each_member's_sign": {"agree": 3, "disagree": 0}, "on_each_pair's_order": {"agree": 2, "disagree": 1}, "mean_difference": -0.107, "mean_absolute_difference_as_percent_of_the_mean_size": 1.4, "mean_absolute_difference_in_changes_between_members_as_percent_of_their_mean_size": 31.0}}}, {"quantity": "the adiabatic ionisation energy, in eV", "methods_and_checks": ["Single points in PySCF, in a triple-zeta basis with diffuse functions (quadruple zeta for CCSD(T)), on ωB97X-D3(BJ) structures, with a shared spin–orbit shift and, unless the value is vertical, zero-point energy. A member may never have been made. Each ion has the lowest form that any start reached. Other isomers weren't searched for, and may lie lower. The check that follows covers only the members that are marked as within it. On 23 measured adiabatic ionisation energies of transition metals' compounds (small oxides, carbonyls, Cp compounds and three monofluorides), ωB97M-V is off by a mean of 0.22 eV (2.9%), which passes the limit of 5% that was set beforehand, as do its trends."], "members": [{"member": "Zr(NHMe)4", "ωB97M-V": 7.24, "PBE0-D3(BJ)": 7.02, "r²SCAN-D4": 6.87, "B2GP-PLYP-D3(BJ)": 7.18}, {"member": "Zr(NHMe)(NMe2)3", "ωB97M-V": 6.8, "PBE0-D3(BJ)": 6.61, "r²SCAN-D4": 6.47, "B2GP-PLYP-D3(BJ)": 6.75}, {"member": "Zr(NMe2)4", "ωB97M-V": 6.79, "PBE0-D3(BJ)": 6.61, "r²SCAN-D4": 6.46, "B2GP-PLYP-D3(BJ)": 6.74}], "agreement": {"margin": 0.05, "all methods": {"on_each_member's_sign": {"agree": 3, "disagree": 0}, "on_each_pair's_order": {"agree": 2, "disagree": 0, "too_close_to_tell": 1}}, "PBE0-D3(BJ) against ωB97M-V": {"on_each_member's_sign": {"agree": 3, "disagree": 0}, "on_each_pair's_order": {"agree": 2, "disagree": 0, "too_close_to_tell": 1}, "mean_difference": -0.197, "mean_absolute_difference_as_percent_of_the_mean_size": 2.8, "mean_absolute_difference_in_changes_between_members_as_percent_of_their_mean_size": 8.9}, "r²SCAN-D4 against ωB97M-V": {"on_each_member's_sign": {"agree": 3, "disagree": 0}, "on_each_pair's_order": {"agree": 2, "disagree": 0, "too_close_to_tell": 1}, "mean_difference": -0.343, "mean_absolute_difference_as_percent_of_the_mean_size": 4.9, "mean_absolute_difference_in_changes_between_members_as_percent_of_their_mean_size": 8.9}, "B2GP-PLYP-D3(BJ) against ωB97M-V": {"on_each_member's_sign": {"agree": 3, "disagree": 0}, "on_each_pair's_order": {"agree": 2, "disagree": 0, "too_close_to_tell": 1}, "mean_difference": -0.0533, "mean_absolute_difference_as_percent_of_the_mean_size": 0.8, "mean_absolute_difference_in_changes_between_members_as_percent_of_their_mean_size": 2.2}}}, {"quantity": "the adiabatic electron affinity, in eV", "methods_and_checks": ["Single points in PySCF, in a triple-zeta basis with diffuse functions (quadruple zeta for CCSD(T)), on ωB97X-D3(BJ) structures, with a shared spin–orbit shift and, unless the value is vertical, zero-point energy. A member may never have been made. Each ion has the lowest form that any start reached. Other isomers weren't searched for, and may lie lower. The check that follows covers only the members that are marked as within it. On 36 measured adiabatic electron affinities of transition metals' compounds (mostly oxides and carbonyls, with only two halides), ωB97M-V is off by a mean of 0.20 eV (9.8%), which passes the limit of 12% that was set beforehand, as do its trends."], "members": [{"member": "Zr(NHMe)4", "note": "In ωB97M-V the anion lies above the neutral and a free electron, so it's at best metastable. Zr(NHMe)4⁻ holds its electron so weakly that more diffuse functions might bind it markedly more.", "ωB97M-V": -0.56, "PBE0-D3(BJ)": -0.48, "r²SCAN-D4": -0.39, "B2GP-PLYP-D3(BJ)": -0.55}, {"member": "Zr(NHMe)(NMe2)3", "note": "In ωB97M-V the anion lies above the neutral and a free electron, so it's at best metastable.", "ωB97M-V": -0.43, "PBE0-D3(BJ)": -0.4, "r²SCAN-D4": -0.3, "B2GP-PLYP-D3(BJ)": -0.51}, {"member": "Zr(NMe2)4", "note": "In ωB97M-V the anion lies above the neutral and a free electron, so it's at best metastable.", "ωB97M-V": -0.39, "PBE0-D3(BJ)": -0.37, "r²SCAN-D4": -0.34, "B2GP-PLYP-D3(BJ)": -0.56}], "agreement": {"margin": 0.05, "all methods": {"on_each_member's_sign": {"agree": 3, "disagree": 0}, "on_each_pair's_order": {"agree": 0, "disagree": 0, "too_close_to_tell": 3}}, "PBE0-D3(BJ) against ωB97M-V": {"on_each_member's_sign": {"agree": 3, "disagree": 0}, "on_each_pair's_order": {"agree": 2, "disagree": 0, "too_close_to_tell": 1}, "mean_difference": 0.0433, "mean_absolute_difference_as_percent_of_the_mean_size": 9.4, "mean_absolute_difference_in_changes_between_members_as_percent_of_their_mean_size": 35.3}, "r²SCAN-D4 against ωB97M-V": {"on_each_member's_sign": {"agree": 3, "disagree": 0}, "on_each_pair's_order": {"agree": 1, "disagree": 0, "too_close_to_tell": 2}, "mean_difference": 0.117, "mean_absolute_difference_as_percent_of_the_mean_size": 25.4, "mean_absolute_difference_in_changes_between_members_as_percent_of_their_mean_size": 70.6}, "B2GP-PLYP-D3(BJ) against ωB97M-V": {"on_each_member's_sign": {"agree": 3, "disagree": 0}, "on_each_pair's_order": {"agree": 0, "disagree": 0, "too_close_to_tell": 3}, "mean_difference": -0.08, "mean_absolute_difference_as_percent_of_the_mean_size": 18.8, "mean_absolute_difference_in_changes_between_members_as_percent_of_their_mean_size": 105.9}}}, {"quantity": "the peak of the total cross section for ionisation by electrons, in Å²", "methods_and_checks": ["The binary-encounter-Bethe (BEB) model, on PySCF's Hartree–Fock orbitals with its threshold moved to DFT's ionisation energy, or on G₀W₀'s levels from ωB97X-D3(BJ). Both have core potentials beyond Ne. On 1 measured peak cross section of a transition metal's compound, BEB on Hartree–Fock's levels is off by 0.30 Å² (2.0%), but that is too few to judge."], "members": [{"member": "Zr(NHMe)4", "BEB on Hartree–Fock's levels": 25.8, "BEB on G₀W₀'s levels": 29.4}, {"member": "Zr(NHMe)(NMe2)3", "BEB on Hartree–Fock's levels": 32.9, "BEB on G₀W₀'s levels": 38.3}, {"member": "Zr(NMe2)4", "BEB on Hartree–Fock's levels": 35.9, "BEB on G₀W₀'s levels": 41.2}], "agreement": {"BEB on G₀W₀'s levels against BEB on Hartree–Fock's levels": {"on_each_member's_sign": {"agree": 3, "disagree": 0}, "on_each_pair's_order": {"agree": 3, "disagree": 0}, "mean_difference": 4.77, "mean_absolute_difference_as_percent_of_the_mean_size": 15.1, "mean_absolute_difference_in_changes_between_members_as_percent_of_their_mean_size": 17.8}}}, {"quantity": "the mean static electronic polarisability, in Å³", "methods_and_checks": ["ωB97M-V without its VV10 term, in PySCF, with all electrons in x2c-TZVPPall and diffuse functions. The polarisability is the electronic part alone, from the dipole in small static fields. The check that follows covers only the members that are marked as within it. On 16 measured polarisabilities (of hydrides, halides, three metallocenes and OsO4), ωB97M-V is off by a mean of 0.31 Å³ (3.6%), which passes the limit of 6% that was set beforehand, as do its trends."], "members": [{"member": "Zr(NHMe)4", "ωB97M-V": 19.7}, {"member": "Zr(NHMe)(NMe2)3", "ωB97M-V": 25.8}, {"member": "Zr(NMe2)4", "ωB97M-V": 27.8}]}]}